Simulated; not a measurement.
{"formula": "Y6Au2Al", "space_group": "Immm", "property": "electric field gradients and quadrupole couplings", "method": {"name": "r²SCAN", "program": "dft", "known_error": "These runs use's own PAW data, which differ from the ground state's."}, "notes": ["The gradients are for atoms at rest. Vzz is the tensor's principal value of largest size. A coupling is the size of eQVzz/h, for the isotope's tabulated quadrupole moment Q (Stone, IAEA, INDC(NDS)-0833, 2021). A site's number counts its element's sites in the structure's order.", "Spin–orbit coupling is left out, which can move the gradients at and beside Au. In our tests it moved some heavy elements' by next to nothing, and Bi's in Bi₂Se₃ by over half."], "caution": "Some of these results are doubtful; see the notes after them.", "values": {"sites": {"Y1": {"Vzz_1e21_V_per_m2": 4.33, "asymmetry": 0.86}, "Y2": {"Vzz_1e21_V_per_m2": -1.42, "asymmetry": 0.53}, "Y3": {"Vzz_1e21_V_per_m2": -7.8, "asymmetry": 0.45}, "Au1": {"Vzz_1e21_V_per_m2": -33.5, "asymmetry": 0.63, "Vzz_axis": "along a", "isotope": "197Au", "quadrupole_coupling_size_MHz": 443, "highest_NQR_line_MHz": 236}, "Au2": {"Vzz_1e21_V_per_m2": -28.2, "asymmetry": 0.28, "Vzz_axis": "along b", "isotope": "197Au", "quadrupole_coupling_size_MHz": 374, "highest_NQR_line_MHz": 189}, "Al1": {"Vzz_1e21_V_per_m2": 0.84, "asymmetry": 0.29, "isotope": "27Al", "quadrupole_coupling_size_MHz": 2.99, "highest_NQR_line_MHz": 0.884}, "Al2": {"Vzz_1e21_V_per_m2": 1.61, "asymmetry": 0.09, "isotope": "27Al", "quadrupole_coupling_size_MHz": 5.72, "highest_NQR_line_MHz": 1.71}}}, "structure": {"cell": {"a": 9.602, "b": 9.743, "c": 10.536}, "sites": [["Y", "8l", 0, 0.3053, 0.2371], ["Y", "8m", 0.2042, 0, 0.1709], ["Y", "8n", 0.2846, 0.3188, 0], ["Au", "4g", 0, 0.1596, 0], ["Au", "4i", 0, 0, 0.3658], ["Al", "2b", 0, 0.5, 0.5], ["Al", "2d", 0.5, 0, 0.5]], "relaxed_in": "r²SCAN", "starting_structure": "a guess, made by putting other elements into a known structure and scaling its cell"}, "ground_state": {"method": "r²SCAN", "program": "dft", "energy_above_hull_meV_per_atom": 61, "magnetic_order": "none"}, "notes_on_the_results": {"notes": ["By Löwdin's projections in the DFT code, Au1's d orbitals hold 9.52 electrons, and dxy + dx²−y² − (dxz + dyz)/2 − dz² is +0.01, with z along the axis of Vzz; Au2's d orbitals hold 9.53 electrons, and dxy + dx²−y² − (dxz + dyz)/2 − dz² is −0.02, with z along the axis of Vzz. These counts move charge from anions to cations, so they compare only between sites with like neighbours, and to about 0.03 electron. A positive imbalance makes Vzz more positive, but uneven p orbitals, which aren't counted, often outweigh it.", "The gradient at Au1 and Au2 is less sure than the known error says. Those of linear gold(I) were 11 to 38% too small, and those of square-planar gold(III) up to 1.9 mm/s off, most of all where the measured one is near zero.", "At Y1, Y2, Y3, Al1 and Al2, a coarser mesh of k-points may change the gradient by up to a quarter, or by 0.04 × 10²¹ V/m² where it is small.", "Where the asymmetry is near 1, Vzz's sign and axis say little."]}, "run_times": {"this_property": ["r²SCAN single point with electric field gradients (18 atoms, 384 k-points): 3.7 min on 4 vCPUs (Intel Xeon).", "r²SCAN single point with electric field gradients on a coarser k-mesh as a check (18 atoms, 192 k-points): 79 s on 4 vCPUs (Intel Xeon).", "r²SCAN single point (18 atoms, 192 k-points): 31 s on 16 vCPUs (Intel Xeon).", "Together these used 28 vCPU-minutes."]}}